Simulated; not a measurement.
{"formula": "AlVTe2O8", "space_group": "P2_1/c", "property": "relaxed structure and ground state", "method": {"name": "AM05", "program": "VASP 6.6.1", "in_general": "The crystal is relaxed with density functional theory in VASP, a plane-wave PAW code, using AM05, a GGA functional, with spin. DFT starts from a learned potential's guess (PET-MAD or PET-OMat) where that lies near the starting structure, and from the starting structure too where the guess goes far. A few collinear magnetic orders are tried wherever a moment survives, and the relaxation keeps the starting symmetry unless such an order lowers it. All this is at 0 K, for perfectly ordered crystals, without zero-point energy, spin–orbit coupling, a Hubbard U or long-range dispersion forces. VASP gives the energies, forces and stresses, and our own optimiser moves the atoms and the cell, with the stress corrected for the finite cutoff."}, "structure": {"cell": {"a": 8.097, "b": 4.851, "c": 17.604, "beta": 112.53}, "sites": [["Al", "4e", 0.0104, 0.2362, 0.1752], ["V", "4e", 0.2663, 0.2181, 0.4261], ["Te", "4e", 0.2013, 0.6595, 0.0695], ["Te", "4e", 0.3227, 0.7469, 0.7782], ["O", "4e", 0.0325, 0.0933, 0.5788], ["O", "4e", 0.0948, 0.0565, 0.9008], ["O", "4e", 0.098, 0.5544, 0.2506], ["O", "4e", 0.2129, 0.5767, 0.8604], ["O", "4e", 0.2255, 0.0604, 0.2114], ["O", "4e", 0.3278, 0.1076, 0.5312], ["O", "4e", 0.3663, 0.5901, 0.18], ["O", "4e", 0.4329, 0.1331, 0.9141]], "relaxed_in": "AM05", "starting_structure": "a measured one from the Crystallography Open Database", "before_relaxation": {"space_group": "P2_1/c", "cell": {"a": 7.935, "b": 4.841, "c": 17.697, "beta": 112.86}, "sites": [["Al", "4e", 0.0121, 0.2488, 0.1756], ["V", "4e", 0.2713, 0.2241, 0.4285], ["Te", "4e", 0.2065, 0.6642, 0.0697], ["Te", "4e", 0.3295, 0.7344, 0.7791], ["O", "4e", 0.0339, 0.0806, 0.5798], ["O", "4e", 0.0967, 0.0465, 0.9007], ["O", "4e", 0.0995, 0.5707, 0.2507], ["O", "4e", 0.2224, 0.5689, 0.8616], ["O", "4e", 0.2324, 0.0759, 0.2144], ["O", "4e", 0.3317, 0.1088, 0.534], ["O", "4e", 0.3723, 0.6117, 0.1797], ["O", "4e", 0.4444, 0.1263, 0.9202]]}}, "values": {"volume_Å3_per_atom": 13.31, "density_g_per_cm3": 4.8, "band_gap_eV": 2.75, "least_direct_gap_eV": 2.77, "magnetic_order": "none"}, "measured": ["Measured at 298 K: a = 7.935 Å, b = 4.841 Å, c = 17.697 Å and β = 112.86° (Bae et al., Inorganic Chemistry, 2016; COD 4344686). The relaxed volume is 2.0% larger. In the measured cell, the relaxed fractional coordinates put every atom within 0.12 Å of its measured place."], "notes_on_the_results": {"notes": ["Relaxed AlVTe₂O₈: space group P2_1/c, 48 atoms in the primitive cell, 13.31 Å³ per atom, 4.80 g/cm³", "Neighbours: Al has 6 O at 1.82 to 2.03 Å [AlO₆ octahedron, uneven bonds, angles 80 to 99°]. V has 4 O at 1.61 to 1.80 Å [VO₄ tetrahedron, uneven bonds]. Te1 has 3 O (1 at 1.89, 1 at 1.92 and 1 at 1.93 Å) [TeO₃ trigonal pyramid]. Te2 has 4 O at 1.87 to 2.13 Å. O1 and O5 have 1 Te at 1.87 to 1.89 Å and 1 Al at 1.82 to 1.96 Å (Te–O–Al 131 to 135°). O2 has 1 V at 1.69 Å and 1 Al at 1.91 Å (V–O–Al 140°). O3 has 1 Te at 1.95 Å and 2 Al at 1.98 and 2.03 Å. O4 has 1 V at 1.79 Å, 1 Al at 1.90 Å (V–O–Al 124°) and 1 Te at 2.13 Å. O6 has 1 V at 1.80 Å and 1 Te at 1.93 Å (V–O–Te 126°). O7 has 2 Te at 1.92 and 2.05 Å (121° apart). O8 has 1 V at 1.61 Å. The shortest Al–V distance is 3.26 Å and Al–Al 3.63 Å.", "The strongest bonds, judged by their lengths, form layers, and the shortest contact between those is Te–O at 2.85 Å.", "Elemental O couldn't be calculated in AM05, so there is no formation energy.", "Magnetism: no moments survive from a start with parallel spins.", "Band gap (AM05): 2.75 eV, indirect, from a point near k = (0.34, 0, −0.45) to the zone-boundary point k = (0.5, 0, 0). At their nearest, the two edges' k-points lie 0.20 Å⁻¹ apart. The least direct gap is 2.77 eV, at a point near k = (0.45, 0, −0.59). Here k is in the reciprocal axes of the conventional cell."]}, "run_times": {"this_calculation": ["The learned potential PET-OMat, first guess at the structure, which DFT may not use (48 atoms): 19 s on 4 vCPUs (AMD EPYC).", "VASP, AM05 single point (48 atoms, 8 k-points, spin-polarised, light settings): 4.2 min on 32 vCPUs (Intel Xeon).", "The learned potential PET-OMat, finite-difference Hessian to precondition DFT's relaxation, 2 runs (48 atoms): 13 to 14 s each on 4 vCPUs (Intel Xeon).", "VASP, AM05 relaxation, 2 runs (48 atoms): 12 min (8 k-points, 6 steps) and 14 min (36 k-points, 3 steps) on 32 vCPUs (Intel Xeon).", "VASP, AM05 single point with band energies (48 atoms, 16 k-points, bands at 81 k-points): 16 min on 32 vCPUs (Intel Xeon).", "Together these used 25 vCPU-hours."]}}